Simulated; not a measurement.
{"formula": "AuAlTe2", "space_group": "Cc", "property": "band gap under pressure", "method": {"name": "r²SCAN+rVV10, from cells of slightly less and more volume with the shape and atoms relaxed, at 0 K", "program": "dft", "known_error": "In our tests of r²SCAN on nine mostly stiff crystals without moments, the gap's dE/d ln V was on average 1.0 eV from the measured one and its dE/dP 7 meV per GPa, though a soft crystal's error per GPa can be many times that."}, "notes": ["Its molecules, chains or layers are only weakly bound to one another, so the modulus, and any slope per GPa, is rough.", "The slopes leave out spin–orbit coupling, which can change them.", "The remaining notes are on the crystal's structure and ground state.", "Without spin–orbit coupling, a narrow gap in r²SCAN+rVV10 of a compound of Sb, Te, Hg or Tl can be too wide as well as too narrow.", "With spin–orbit coupling a gap in r²SCAN+rVV10 is usually too narrow, so it needn't be nearer the real one than the gap without."], "structure": {"cell": {"a": 8.422, "b": 11.79, "c": 6.274, "beta": 129.71}, "sites": [["Au", "4a", 0, 0.2252, 0], ["Al", "4a", 0.0974, 0.243, 0.6879], ["Te", "4a", 0.332, 0.0997, 0.1369], ["Te", "4a", 0.3643, 0.3815, 0.7409]], "relaxed_in": "r²SCAN+rVV10", "starting_structure": "a calculated one from the Alexandria database"}, "values": {"gap_slope_with_pressure_meV_per_GPa": -261, "gap_slope_with_log_volume_eV": 3.99, "least_direct_gap_slope_with_log_volume_eV": 3.99, "hydrostatic_bulk_modulus_GPa": 15.3}, "ground_state": {"method": "r²SCAN+rVV10", "program": "dft", "energy_above_hull_meV_per_atom": 44, "band_gap_eV": 1.15, "band_gap_with_spin_orbit_eV": 1.05, "magnetic_order": "none"}, "notes_on_the_results": {"notes": ["With 2% less and more volume (steps of 0.02 in ln V), and the shape and atoms relaxed, the pressure changes by +0.33 and −0.28 GPa, which is a bulk modulus of 15.3 GPa. Each 1% of volume changes a by 0.03%, b by 0.74% and c by 0.05%, and the angles too.", "The r²SCAN+rVV10 gap changes by −80 meV when squeezed and by +79 meV when stretched, so dE/d ln V is 3.99 eV and dE/dP is −260.6 meV per GPa.", "The gap stays direct, so the least direct gap has nearly the same slope.", "The remaining notes are on the crystal's structure and ground state.", "Another structure of this formula, one from OQMD in space group Ibam, lies 37 meV per atom below the crystal."]}, "run_times": {"this_property": ["r²SCAN+rVV10 relaxation in a fixed cell, 7 runs (8 atoms, 175 k-points): from 13 s (1 step) to 41 s (5 steps) on 16 vCPUs (Intel Xeon), summing to 3.3 min.", "r²SCAN+rVV10 single point with band energies, 3 runs (8 atoms, 36 k-points): from 31 s (bands at 54 k-points) to 32 s (bands at 60 k-points) on 4 vCPUs (Intel Xeon), summing to 94 s.", "Together these used 59 vCPU-minutes."]}}